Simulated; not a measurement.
{"formula": "LiBa2PuO6", "space_group": "Fm-3m", "property": "magnetic ground state among collinear orders", "method": {"name": "r²SCAN", "program": "dft", "known_error": "On compounds of Ce, Yb and the actinides in our tests, it told rightly whether a magnet has a net moment or is an antiferromagnet in 29 of 41, and gave moments to 30 of 43 that have no magnetic order."}, "notes": ["The moments are spins alone, and a site's is that within a sphere whose radius is about 0.4 of its atom's shortest bond.", "The values with spin–orbit coupling rest on a further run, with no atom moved and the spins started along c. All the others leave it out. A small change in an actinide's spin doesn't show that the coupling matters little.", "A partly filled 5f shell has several states in r²SCAN, and a calculation can end in one that is up to 0.1 eV per atom above the lowest, with another gap and another ranking of the magnetic orders.", "The moments on plutonium are the spins alone, without the orbital moment, which opposes the spin and is usually as large or larger. The real moments on plutonium, and their order, may be quite different, or they may vanish.", "r²SCAN puts the filled 5f levels of plutonium too high and the empty ones too low, so the real gap may be much wider than r²SCAN's, as it was by 1.5 to 2 eV in our tests of three dioxides.", "With spin–orbit coupling a gap in r²SCAN is usually too narrow, so it needn't be nearer the real one than the gap without."], "caution": "Some of these results are doubtful; see the notes after them.", "values": {"magnetic_order": "antiferromagnetic", "kind_of_order_is_decided_in_this_method": true, "net_moment_μB_per_formula_unit": 0.0, "site_moments_μB": {"Pu": [1.15, -1.15], "O": [0.06, -0.06]}, "with_spin_orbit": {"sizes_of_spin_moments_μB": {"Pu": 1.07}}, "without_it_on_the_same_k_points": {"sizes_of_spin_moments_μB": {"Pu": 1.15}}, "list_of_orders": [{"order": "the ground state's order (spins opposed in 2/3 of the Pu–Pu pairs at 5.90 Å)", "energy_meV_per_magnetic_atom": -1.0}, {"order": "spins opposed in half of the Pu–Pu pairs at 5.90 Å", "energy_meV_per_magnetic_atom": -1.0}, {"order": "parallel spins", "energy_meV_per_magnetic_atom": 0}, {"order": "no moments", "energy_meV_per_magnetic_atom": 683}]}, "structure": {"cell": {"a": 8.342}, "sites": [["Li", "4a", 0, 0, 0], ["Ba", "8c", 0.25, 0.25, 0.25], ["Pu", "4b", 0.5, 0.5, 0.5], ["O", "24e", 0.2606, 0, 0]], "relaxed_in": "r²SCAN", "starting_structure": "a calculated one from the Alexandria database"}, "ground_state": {"method": "r²SCAN", "program": "dft", "energy_above_hull_meV_per_atom": 0}, "notes_on_the_results": {"notes": ["By their coarse meshes of k-points, the list's energies can be several meV off.", "The crystal's relaxation began in space group C2/m with 10 atoms in the primitive cell, and ended within 0.03 Å of the higher symmetry of space group Fm-3m.", "Spins are opposed in 2/3 of the Pu–Pu pairs at 5.90 Å and in none at 8.34 Å. The spins form alternating (100) layers, 4.2 Å apart.", "This is the lowest state found from four collinear starts. The list's distances and energies, per Pu, are from rougher runs with fewer k-points, on the structure relaxed from parallel spins. With the two compared states relaxed and with the full k-points, this state lies 1.1 meV per Pu below parallel spins. In the list, the state at +683 is a metal."]}}